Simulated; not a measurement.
{"formula": "Rb3Th2NpN6", "space_group": "C2/m", "property": "band gap", "method": {"name": "HSE06, without phonons or spin–orbit coupling, but for the values that name the coupling", "program": "dft", "known_error": "In our three tests on gaps that end in an empty f level, HSE06 without spin–orbit coupling lay 0 to 1.1 eV above the measured optical gap."}, "notes": ["The change that spin–orbit coupling makes to the gap is from HSE06 made self-consistent with it.", "Coordinates of k are in the reciprocal axes of the conventional cell."], "values": {"band_gap_eV": 2.12, "gap_type": "direct", "valence_top_at": "zone-boundary point k = (0, 0, 0.5)", "conduction_bottom_at": "zone-boundary point k = (0, 0, 0.5)", "least_direct_gap_eV": 2.12, "band_gap_with_spin_orbit_eV": 1.82, "least_direct_gap_with_spin_orbit_eV": 1.82}, "structure": {"cell": {"a": 6.3, "b": 10.906, "c": 7.054, "beta": 107.26}, "sites": [["Rb", "2a", 0, 0, 0], ["Rb", "4g", 0, 0.3362, 0], ["Th", "4h", 0, 0.1666, 0.5], ["Np", "2d", 0, 0.5, 0.5], ["N", "4i", 0.2523, 0, 0.6569], ["N", "8j", 0.2014, 0.3508, 0.6562]], "relaxed_in": "r²SCAN", "starting_structure": "a calculated one from the Alexandria database"}, "ground_state": {"method": "r²SCAN", "program": "dft", "energy_above_hull_meV_per_atom": 67, "band_gap_eV": 0.82, "band_gap_with_spin_orbit_eV": 0.66, "magnetic_order": "none"}, "notes_on_the_results": {"notes": ["The conduction bands are as low at the zone-boundary point k = (0.5, 0.5, 0), to within 0.01 eV.", "The coupling changes the ground state's gap by at most a third, and on average narrows its direct gaps by under a third of the least one, so the bands are taken not to be inverted by it."]}, "run_times": {"this_property": ["HSE06 single point with band energies, 3 runs (12 atoms): from 93 s (30 k-points, bands at 5 k-points) to 3.6 min (63 k-points, bands at 6 k-points) on 16 vCPUs (Intel Xeon), summing to 7.1 min.", "HSE06+SOC single point with band energies (12 atoms, 45 k-points, bands at 2 k-points): 13 min on 16 vCPUs (Intel Xeon).", "Together these used 5.4 vCPU-hours."]}}